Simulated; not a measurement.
{"material": "amorphous Si₆₁B₂₇Al₁₂ oxynitride with 29% N", "family": "silicate glasses and oxynitrides", "design": {"base": "Si", "second": "B", "second_percent": 27, "third": "Al", "third_percent": 12, "fourth": null, "fourth_percent": 0, "nitrogen": 29}, "nominal_atomic_percent": {"Al": 4.66, "B": 10.48, "N": 17.74, "O": 43.44, "Si": 23.68}, "method": "One cell of this glass, which learned potentials quenched from the melt and DFT then relaxed. One cell's values scatter about the glass's. Springs kept the hot anions from pairing. So fast a quench leaves more disorder than a real glass has, and the composition may really crystallise or unmix. VASP then calculated the cells in r²SCAN+rVV10 at one k-point, without spin. A cell counts as relaxed if no force is over 0.15 eV/Å. A learned potential proposes how the ions follow a strain or a field, and directions in which it slides are pinned. That can leave one cell's modulus a fifth too high. The moduli are Voigt's averages, an upper bound. Neighbours are counted within 1.32 times the cation's usual distance to its three nearest anions, and their means are over the cations. The mean bond length averages each kind of bond's median. The formation energy is from the elements' crystals and molecules, whose runs had their own cutoff and k-meshes, with no correction. The electrons' responses are plain r²SCAN's. The spectrum is of independent electrons on a finer mesh, with the empty bands raised by HSE06's shift. Tauc's line is fitted where α is 30,000 to 200,000 per cm, and no gap is given where it ends well below the cells' lowest transitions. The index is at 633 nm, from ε∞ in a finite field, with that spectrum's dispersion.", "check_against_measurements": {"summary": "Against measurements on dense films and bulk glasses of oxides and oxynitrides, this method's mean error, and its root-mean-square error in a change, were: density 1% low and 5% (45 cases); Young's modulus 18% low and 21% (29 cases); index 1% high and 3% (34 cases); dielectric constant κ 3% low and 37% (76 cases); Tauc gap 13% low and 23% (31 cases, and 1 with no value). Over amorphous materials of all sorts, they were 1% high and 2% for 50 bond lengths, and 1% high and 13% for 53 coordination numbers. No formation energy or thermal conductivity was compared.", "properties": {"density": {"bar": "met", "least_change_taken_as_resolved": "12%"}, "Young's modulus": {"bar": "missed, with an error in a change of 21% (23% among films), against a bar of 11% and 64% for predicting no change", "least_change_taken_as_resolved": "26%"}, "refractive index": {"bar": "missed, with an error in a change of 4.1% among films, against a bar of 3.5% and 19% for predicting no change", "least_change_taken_as_resolved": "7%"}, "dielectric constant κ": {"bar": "missed, with an error in a change of 37% (45% among films), against a bar of 15% and 90% for predicting no change", "least_change_taken_as_resolved": "57%"}, "Tauc gap": {"bar": "missed, with an error in a change of 23%, against a bar of 9% and 39% for predicting no change", "least_change_taken_as_resolved": "26%"}, "mean bond length": {"bar": "missed, with an error in a change of 2.7% among films, against a bar of 2% and 22% for predicting no change", "least_change_taken_as_resolved": "4%"}, "mean coordination number": {"bar": "missed, with an error in a change of 13% (15% among films), against a bar of 10% and 69% for predicting no change", "least_change_taken_as_resolved": "17%"}}}, "atoms_in_the_cell": {"Al": 5, "B": 11, "N": 18, "O": 45, "Si": 24}, "density_g_per_cm3": 2.36, "youngs_modulus_gpa": 91.175, "mean_coordination": 3.775, "mean_bond_length_angstrom": 1.629, "formation_energy_ev_per_atom": -2.279, "bulk_modulus_gpa": 58.397, "shear_modulus_gpa": 36.771, "failures": [], "structure_from_the_learned_potential": {"cubic_cell_side_angstrom": 11.047, "positions_angstrom": {"Al": [[1.887, 6.444, 5.408], [0.108, 0.827, 7.691], [9.658, 6.489, 0.666], [8.187, 4.992, 8.218], [0.613, 1.132, 5.012]], "B": [[8.237, 10.577, 1.975], [4.26, 7.212, 9.888], [4.675, 0.575, 7.719], [10.679, 10.145, 1.199], [7.55, 6.431, 4.316], [4.504, 1.294, 2.947], [10.836, 4.948, 8.362], [7.822, 4.268, 0.107], [6.792, 10.032, 6.2], [1.533, 10.097, 2.713], [8.022, 8.398, 10.398]], "N": [[9.686, 0.159, 8.561], [6.256, 10.686, 5.043], [9.271, 3.478, 5.06], [9.825, 0.793, 4.625], [1.063, 4.86, 8.825], [9.25, 8.425, 7.405], [9.213, 7.611, 10.262], [7.082, 7.004, 3.058], [0.876, 0.99, 9.338], [8.28, 7.065, 5.441], [7.148, 5.025, 4.192], [9.68, 10.415, 2.18], [6.365, 8.771, 6.899], [7.572, 9.339, 9.331], [2.857, 7.141, 9.473], [7.167, 2.25, 4.816], [7.435, 9.656, 2.725], [3.22, 0.512, 7.896]], "O": [[0.926, 9.847, 1.535], [5.422, 10.735, 8.467], [0.584, 4.463, 5.609], [5.269, 1.39, 6.792], [2.643, 5.507, 1.273], [2.648, 6.195, 6.976], [9.954, 6.048, 8.336], [7.72, 0.476, 1.157], [0.779, 10.649, 3.763], [2.583, 5.122, 4.426], [0.166, 7.076, 5.732], [0.096, 2.117, 6.526], [7.284, 8.259, 0.514], [5.308, 5.097, 1.959], [1.685, 3.163, 0.742], [4.742, 6.304, 10.782], [7.295, 6.503, 8.059], [8.907, 2.309, 2.568], [8.133, 4.644, 9.923], [3.71, 1.955, 2.053], [4.609, 1.735, 4.241], [3.395, 10.244, 5.409], [9.867, 9.106, 4.673], [7.808, 10.693, 6.848], [4.145, 3.713, 0.106], [2.428, 9.881, 9.941], [0.707, 4.362, 2.846], [2.81, 9.796, 2.889], [9.379, 7.599, 1.97], [5.049, 8.213, 9.39], [2.398, 9.01, 7.491], [0.505, 8.131, 8.957], [5.236, 0.18, 2.586], [1.577, 2.385, 4.317], [7.516, 2.988, 0.46], [1.039, 10.979, 6.394], [2.587, 7.84, 4.657], [7.377, 4.178, 6.897], [11.031, 5.436, 0.633], [4.954, 8.81, 3.735], [7.898, 5.224, 1.188], [9.769, 1.695, 11.036], [3.276, 1.295, 10.586], [9.97, 3.973, 7.744], [10.408, 10.222, 10.924]], "Si": [[1.472, 3.999, 4.245], [10.456, 3.55, 6.214], [7.845, 8.123, 2.071], [10.434, 0.547, 10.058], [5.831, 1.298, 5.251], [2.165, 5.971, 8.437], [7.587, 7.57, 6.932], [7.6, 3.838, 5.357], [5.954, 10.06, 3.484], [2.558, 10.438, 6.762], [9.842, 7.853, 5.682], [10.141, 10.427, 3.82], [3.429, 9.076, 4.224], [3.177, 2.495, 0.617], [8.809, 2.056, 4.201], [10.036, 7.619, 8.804], [2.066, 8.609, 9.026], [2.458, 0.444, 9.488], [1.219, 4.639, 1.335], [6.777, 5.421, 2.514], [6.014, 9.228, 8.594], [8.538, 1.881, 1.045], [8.614, 10.033, 8.106], [4.165, 5.187, 0.79]]}}, "structure_relaxed_by_dft": {"cubic_cell_side_angstrom": 11.016, "positions_angstrom": {"Al": [[1.877, 6.401, 5.397], [0.119, 0.838, 7.654], [9.6, 6.451, 0.676], [8.169, 4.987, 8.201], [0.626, 1.11, 4.974]], "B": [[8.211, 10.553, 1.947], [4.262, 7.201, 9.874], [4.672, 0.592, 7.713], [10.645, 10.119, 1.173], [7.515, 6.426, 4.31], [4.474, 1.302, 2.943], [10.796, 4.91, 8.351], [7.8, 4.265, 0.112], [6.758, 10.008, 6.187], [1.532, 10.052, 2.687], [8.003, 8.387, 10.377]], "N": [[9.659, 0.192, 8.519], [6.218, 10.656, 5.032], [9.247, 3.473, 5.045], [9.8, 0.786, 4.601], [1.044, 4.846, 8.827], [9.225, 8.403, 7.388], [9.183, 7.584, 10.241], [7.048, 6.997, 3.052], [0.883, 1.011, 9.304], [8.24, 7.055, 5.439], [7.124, 5.015, 4.19], [9.652, 10.386, 2.154], [6.326, 8.762, 6.905], [7.565, 9.333, 9.318], [2.87, 7.117, 9.447], [7.144, 2.245, 4.803], [7.423, 9.649, 2.735], [3.217, 0.51, 7.871]], "O": [[0.922, 9.805, 1.508], [5.426, 10.75, 8.484], [0.609, 4.453, 5.588], [5.262, 1.408, 6.784], [2.638, 5.483, 1.26], [2.623, 6.162, 6.967], [9.909, 6.016, 8.301], [7.694, 0.465, 1.105], [0.777, 10.613, 3.736], [2.623, 5.091, 4.417], [0.161, 7.041, 5.722], [0.114, 2.108, 6.478], [7.258, 8.251, 0.525], [5.302, 5.056, 1.952], [1.674, 3.143, 0.724], [4.751, 6.28, 10.756], [7.262, 6.494, 8.064], [8.865, 2.295, 2.554], [8.135, 4.638, 9.905], [3.684, 1.974, 2.055], [4.575, 1.731, 4.242], [3.394, 10.205, 5.382], [9.843, 9.073, 4.664], [7.789, 10.663, 6.817], [4.141, 3.695, 0.081], [2.404, 9.852, 9.916], [0.718, 4.349, 2.842], [2.81, 9.753, 2.87], [9.358, 7.581, 1.975], [5.04, 8.226, 9.406], [2.404, 8.977, 7.467], [0.514, 8.072, 8.911], [5.207, 0.189, 2.577], [1.599, 2.362, 4.292], [7.464, 2.992, 0.467], [1.041, 10.938, 6.372], [2.559, 7.804, 4.638], [7.356, 4.175, 6.887], [10.979, 5.406, 0.63], [4.946, 8.765, 3.716], [7.899, 5.224, 1.197], [9.741, 1.724, 10.998], [3.283, 1.262, 10.572], [9.941, 3.936, 7.72], [10.37, 10.214, 10.866]], "Si": [[1.502, 3.976, 4.229], [10.44, 3.543, 6.187], [7.825, 8.114, 2.076], [10.406, 0.579, 10.015], [5.81, 1.301, 5.242], [2.158, 5.935, 8.436], [7.539, 7.555, 6.93], [7.577, 3.829, 5.349], [5.929, 10.035, 3.469], [2.563, 10.403, 6.738], [9.808, 7.826, 5.68], [10.101, 10.385, 3.797], [3.421, 9.029, 4.209], [3.17, 2.486, 0.605], [8.783, 2.051, 4.189], [10.002, 7.584, 8.787], [2.066, 8.573, 9.0], [2.453, 0.44, 9.461], [1.209, 4.621, 1.32], [6.758, 5.409, 2.525], [5.997, 9.234, 8.601], [8.496, 1.88, 1.028], [8.596, 10.021, 8.085], [4.163, 5.163, 0.781]]}}, "run_times": ["melt and quench on the learned potential PET-MAD-S 1.6 (with VASP's single points, to correct its pressure), 6 runs (98 to 103 atoms): 2,678 to 7,291 s each on 4 vCPUs (AMD EPYC, Intel Xeon).", "r²SCAN+rVV10 relaxation in VASP, 6 runs (98 to 103 atoms): 241 to 1,067 s each on 16 vCPUs (AMD EPYC, Intel Xeon).", "r²SCAN response to a field in VASP, 4 runs (98 to 103 atoms): 1,070 to 1,545 s each on 16 vCPUs (AMD EPYC, Intel Xeon).", "r²SCAN response to a field in VASP (again, by damped steps, as the Born charges had missed their sum rule), 2 runs (98 to 103 atoms): 1,709 to 2,466 s each on 16 vCPUs (AMD EPYC).", "r²SCAN+rVV10 force constants in VASP, 4 runs (98 to 103 atoms): 422 to 567 s each on 16 vCPUs (AMD EPYC, Intel Xeon).", "r²SCAN+rVV10 elastic constants in VASP, 6 runs (98 to 103 atoms): 643 to 1,127 s each on 16 vCPUs (AMD EPYC, Intel Xeon).", "HSE06 levels in VASP, 4 runs (98 to 103 atoms): 113 to 169 s each on 16 vCPUs (AMD EPYC, Intel Xeon).", "r²SCAN optical spectrum in VASP, 4 runs (98 to 103 atoms): 434 to 688 s each on 16 vCPUs (AMD EPYC, Intel Xeon)."]}